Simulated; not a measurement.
{"formula": "NbCo2", "space_group": "Fd-3m", "property": "relaxed structure and ground state", "method": {"name": "r²SCAN+D4", "program": "dft", "in_general": "The crystal is relaxed with density functional theory in a plane-wave PAW code, using r²SCAN+D4, with spin. That is r²SCAN, a meta-GGA functional, with the D4 correction for dispersion forces. DFT starts from a learned potential's guess (PET-MAD or PET-OMat) where that lies near the starting structure, and from the starting structure too where the guess goes far. A few collinear magnetic orders are tried wherever a moment survives, and the relaxation keeps the starting symmetry unless such an order lowers it. All this is at 0 K, for perfectly ordered crystals, without zero-point energy, spin–orbit coupling or a Hubbard U. D4 adds an attraction between pairs of atoms, whose strength goes by their elements, their numbers of neighbours and their estimated charges, and a term for triples. For many elements the pairs' strength can change abruptly with the number of neighbours, which put steps of up to 40 meV per atom in the energies of their measured crystals as we scaled the cells. Such steps turned up with Be, Na, Mg, K, Ca, Cr, Mn, Fe, Co, Ni, Rb, Sr, Tc, Ru, Pd, In, Sn, Cs, Ba, Eu, Re, Os, Tl and Pb, though seldom with some of them. Smaller ones, of up to about 7 meV per atom, also turned up with some of the other elements, most often Mo and W.", "caveats": ["In our tests, without D4, r²SCAN made most magnetic metals' net moments too large, a few by over half. A weak moment can be several times too large, and even a large one may not be real.", "r²SCAN puts the magnetic metals Cr, Fe and Co too low in energy beside many of their compounds, so one that has been made can seem unstable, most of all where that element is among its competing phases. In our tests, the formation energies of CoSb, Co₂P, Zr₂Co, HfCo₂, FeGe, FeSi and Cr₃Si lay about 0.1 to 0.2 eV per atom above measured ones, but those of Pt's alloys with Cr or Fe (CrPt₃, FePt, FePt₃ and Fe₃Pt) lay about as far below."]}, "notes": ["r²SCAN puts the magnetic metals Cr, Fe and Co too low in energy beside many of their compounds, so one that has been made can seem unstable, most of all where that element is among its competing phases. In our tests, the formation energies of CoSb, Co₂P, Zr₂Co, HfCo₂, FeGe, FeSi and Cr₃Si lay about 0.1 to 0.2 eV per atom above measured ones, but those of Pt's alloys with Cr or Fe (CrPt₃, FePt, FePt₃ and Fe₃Pt) lay about as far below.", "In our tests, without D4, r²SCAN made most magnetic metals' net moments too large, a few by over half. A weak moment can be several times too large, and even a large one may not be real.", "The dispersion term of r²SCAN+D4 can change abruptly with an atom's number of neighbours. As we scaled measured crystals' cells, this put steps of up to 9 meV per atom in the energies of some with Co. We didn't check this crystal or its elements' references for such a step. One could make its cell and energy wrong."], "values": {"volume_Å3_per_atom": 12.89, "density_g_per_cm3": 9.05, "formation_energy_eV_per_atom": -0.065, "band_gap_eV": 0.0, "magnetic_order": "ferromagnetic", "net_spin_moment_μB_per_formula_unit": 3.32, "largest_atomic_spin_moment_μB": 1.59}, "structure": {"origin_choice": 2, "cell": {"a": 6.763}, "sites": [["Nb", "8a", 0.125, 0.125, 0.125], ["Co", "16d", 0.5, 0.5, 0.5]], "relaxed_in": "r²SCAN+D4", "starting_structure": "a measured one from the Crystallography Open Database", "before_relaxation": {"space_group": "Fd-3m", "origin_choice": 2, "cell": {"a": 6.774}, "sites": [["Nb", "8a", 0.125, 0.125, 0.125], ["Co", "16d", 0.5, 0.5, 0.5]]}}, "measured": ["Measured at an unlisted temperature: a = 6.774 Å (Pargeter and Hume-Rothery, Journal of the Less-Common Metals 12, 366, 1967; COD 1525052). The relaxed volume is 0.5% smaller."], "notes_on_the_results": {"notes": ["Relaxed NbCo₂: space group Fd-3m, 6 atoms in the primitive cell, 12.89 Å³ per atom, 9.05 g/cm³", "Neighbours: Nb has 12 Co at 2.80 Å and 4 Nb at 2.93 Å. Co has 6 Co at 2.39 Å and 6 Nb at 2.80 Å [icosahedron].", "Formation energy: −0.065 eV per atom, from bcc Nb (space group Im-3m) and ferromagnetic fcc Co (space group Fm-3m; r²SCAN+D4 puts this form 26 meV per atom lower than hcp Co).", "Magnetism: ferromagnetic, with a net moment of 3.32 μB per formula unit (μ₀M = 1.000 T). The moments within atomic spheres, whose radii are about 0.4 of each atom's shortest bond and so grow with it, are Nb 0.29, Co 1.59 μB.", "This is the lowest state found from six collinear starts. On the structure relaxed from parallel spins, rougher runs with fewer k-points give the states these energies in meV per Co, by the share of Co–Co pairs that are opposed: parallel, 0; 1/4 at 2.39 Å and half at 4.14 Å, +86; 2/3 at 2.39 Å and 2/3 at 4.14 Å (1.3 μB on Co), +108; 2/3 at 2.39 Å and 1/3 at 4.14 Å, +109. With each relaxed and with the full k-points, the best other state lies 67 meV per Co higher. The list leaves out further states, from +117 up.", "Band gap (r²SCAN+D4): none, so it is a metal. The density of states at the Fermi level, averaged over about 0.1 eV, is 0.67 per eV per atom. Its spin polarisation is 6%, in favour of the majority spin."]}, "run_times": {"this_calculation": ["r²SCAN+D4 single point, 10 runs: from 4 s (6 atoms, 432 k-points, light settings) to 69 s (12 atoms, 256 k-points, spin-polarised, light settings) on 4 vCPUs (AMD EPYC), summing to 4.0 min.", "r²SCAN+D4 single point (12 atoms, 784 k-points, spin-polarised): 16 s on 16 vCPUs (AMD EPYC).", "r²SCAN+D4 relaxation (6 atoms, 8×8×8 k-mesh, spin-polarised, 5 steps): 29 s on 4 vCPUs (AMD EPYC).", "r²SCAN+D4 relaxation, 2 runs (spin-polarised, 7 steps): 11 s (6 atoms, 8×8×8 k-mesh) and 13 s (12 atoms, 256 k-points) on 16 vCPUs (AMD EPYC).", "r²SCAN+D4 single point with band energies (6 atoms, 11×11×11 k-mesh, bands at 108 k-points, spin-polarised): 22 s on 4 vCPUs (AMD EPYC).", "Together these used 30 vCPU-minutes."]}}